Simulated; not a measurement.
{"property": "adsorption energy", "adsorbate": "C2H6", "adsorbate_name": "ethane", "adsorbate_formula": "C2H6", "surface": "bare W(110)", "series": ["Adsorption of ethyl compounds, EtX, on bare W(110), changing the head group X", "Adsorption of the C2 hydrocarbons on bare W(110), changing the order of the C–C bond", "Adsorption of C2H6 on the close-packed faces of bare metals, changing the metal", "Adsorption of C2H6 on the metals, nitrides and oxides that meet in selective deposition, changing the surface"], "definition": "The energy of the slab with one adsorbate, less those of the relaxed clean slab and the free adsorbate, so that a negative one means binding. It has no zero-point, thermal or spin–orbit term.", "method": "Plane-wave PAW DFT, with a dipole correction and Gaussian smearing of 0.2 eV, extrapolated to none. r²SCAN+rVV10 relaxed the slabs at a cutoff of 570 eV with a Γ-centred 3×3 mesh. rev-vdW-DF2 and vdW-DF2 each relaxed the lowest structure and its references again, with no search of its own (so a looser form may be lower in it) and with the slab scaled to its own lattice, at 510 eV (570 for vdW-DF2). The free adsorbate is in a box, at Γ with 0.01 eV of smearing. The DFT code's cutoffs are the middle of a smooth edge, and its single points have its search for lower electronic states. The slab's runs have no spin.", "slab": "The slab was cut from the bulk crystal, with 4 atomic layers. The lowest 2 are held at the bulk's places. Its cell has 64 W, and one adsorbate on one side, which is 0.88 per nm².", "search": "The learned potential PET-MAD with D3 and another learned potential proposed poses from 240 starts and 48 further moves. DFT took a few steps in 10 trials, and went on to relax 4. The search was for the whole molecule, and didn't look for its reactions, whose products may lie much lower. Starts were put in contact, so a barrier may lie between the gas and a structure here.", "known_errors": "Against 16 measured energies of NH₃ and small organic molecules on Cu, Ag, Au and Pt, r²SCAN+rVV10 failed our check. It missed them by 0.22 eV on average (31% of their mean), always binding too strongly, and changes between like cases by 0.22 eV (42%). The other methods' errors in the energies were 11% in rev-vdW-DF2, 34% in vdW-DF2 and 55% in RPBE (4 cases). Against the RPA on its own structures, on Cu, Ru, Mo and TiN, r²SCAN+rVV10 bound molecules more strongly by 0.42 eV on average (44%, in 38 cases), and atoms and radicals by 0.45 eV (12%, in 17). rev-vdW-DF2 did so by 21% and 13%. In 70 random cases, two searches that were at least as thorough as this one differed by over 0.05 eV in five (by up to 1.2 eV, or about 50%), and in a sixth only one of them found a minimum with the molecule whole. So a lower structure is missed in a few per cent or more. In 25 cases, 1.3 to 2 times the area moved the energy by 0.02 eV on average (1%), and 0.19 at most. On ten metallic faces two more held layers moved CO's and O's energies by 0.06 eV on average (2%), and by 0.13 at most.", "adsorption_energy_eV": {"r²SCAN+rVV10": -0.32, "rev-vdW-DF2": -0.25, "vdW-DF2": -0.2}, "agreement": "The 3 functionals agree on the sign. They span 0.12 eV, or 38% of r²SCAN+rVV10's value.", "in_r²SCAN+rVV10": {"geometry": {"about": "A bond here is a distance within 0.4 Å of the sum of two covalent radii, or 0.3 Å with H, and a partial one within about 0.7 Å.", "binding": "Its H is near enough to the surface's W for a long or partial bond.", "bonds_to_the_surface": {"adsorbate H (which had bonds to 1 C) to surface W": {"ang": [2.41], "bond_index_ICOBI": [0.04]}}, "height_of_its_lowest_C_over_the_outermost_W_ang": 3.27, "its_most_changed_bonds_free_and_adsorbed_ang": {"C–H": [[1.091, 1.109], [1.091, 1.106], [1.091, 1.092], [1.091, 1.092]], "C–C": [[1.522, 1.514]]}, "largest_move_in_the_slab_but_for_H_ang": {"W": 0.02}, "shortest_distance_to_its_periodic_images_ang": 8.42}, "parts_of_the_energy_eV": {"straining_the_slab": 0.01, "straining_the_adsorbate": 0.02, "joining_the_two_in_those_shapes": -0.35}, "rVV10's_term_within_the_whole_eV": -0.24, "bader_charges_e": {"net_on_the_adsorbate's_atoms": -0.04, "at_its_closest_bonds_before_and_after": {"adsorbate H (which had bonds to 1 C)": [-0.02, -0.07], "surface W": [-0.06, 0.0]}}, "dipole_of_the_free_adsorbate_debye": 0.0, "work_function_clean_and_covered_eV": [4.99, 4.54], "d_band_centre_of_the_clean_site_from_the_fermi_level_eV": {"W": 0.0}, "structure": {"about": "In Å, from the slab's nearest atom, with z along the outward normal.", "cell_ang": [[10.951, 0.0, 0.0], [-3.65, 10.325, 0.0], [0.0, 0.0, 28.0]], "adsorbate": ["C 0.41 -0.50 3.26", "C 0.51 -2.01 3.31", "H -0.21 -0.17 2.40", "H 1.38 -0.02 3.18", "H -0.10 -0.09 4.14", "H 1.09 -2.40 2.46", "H -0.47 -2.49 3.29", "H 1.04 -2.34 4.21"], "nearest_atoms_of_the_slab": ["W 0.00 0.00 0.00", "W 0.92 -2.60 0.00", "W 2.75 0.00 -0.03", "W -2.74 -0.01 -0.02", "W 3.66 -2.59 -0.02", "W -1.83 -2.59 -0.02", "W -0.91 2.58 -0.02", "W 1.83 -5.18 -0.02", "W 1.83 2.58 -0.02", "W -0.91 -5.17 -0.01"]}}, "as_the_other_functionals_relaxed_it": {"rev-vdW-DF2": {"lattice_longer_by_percent": 0.3, "distance_from_its_H_to_W_ang": 2.47}, "vdW-DF2": {"lattice_longer_by_percent": 2.7, "binding": "No atom of it is within bonding distance of the surface, and it has no ordinary hydrogen bond.", "distance_from_its_H_to_W_ang": 3.1}}, "orbital_levels_from_the_vacuum_eV": {"about": "An empty level within 1.2 eV of the vacuum is left out.", "r²SCAN+rVV10": {"free_adsorbate": {"highest_filled": -8.42}}}, "runs_below": "They are those on the slab with its adsorbate, and any that ran out of memory. The references' had like inputs, and are left out with their warnings. The first steps were stopped after six on purpose, which the DFT code can call a failure.", "run_times": ["relaxations with a learned potential, and not DFT (72 atoms): 17 s on one shared H100.", "search for poses with the learned potential PET-MAD-S 1.6.0 and D3 (72 atoms): 982 s on 16 vCPUs (AMD EPYC).", "r²SCAN+rVV10 first steps from several poses in the DFT code, 3 runs (72 atoms): 1,560 to 2,825 s each on 8 vCPUs (AMD EPYC).", "r²SCAN+rVV10 relaxation, 4 runs (72 atoms): 149 to 3,249 s each on 8 vCPUs (AMD EPYC, Intel Xeon).", "run in the DFT code that needed more memory, 2 runs: 329 to 598 s each on 8 vCPUs (AMD EPYC).", "r²SCAN+rVV10 single point (72 atoms): 714 s on 16 vCPUs (AMD EPYC).", "r²SCAN+rVV10 single point (72 atoms): 510 s on 8 vCPUs (AMD EPYC).", "rev-vdW-DF2 relaxation (72 atoms): 1,404 s on 8 vCPUs (AMD EPYC).", "rev-vdW-DF2 single point (72 atoms): 228 s on 8 vCPUs (Intel Xeon).", "vdW-DF2 relaxation (72 atoms): 1,591 s on 8 vCPUs (AMD EPYC).", "vdW-DF2 single point (72 atoms): 93 s on 16 vCPUs (AMD EPYC)."]}